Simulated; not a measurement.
{"formula": "MgTiIrAl", "space_group": "F-43m", "property": "doping limits", "method": {"name": "r²SCAN supercells of the charged native defects, at one k-point, corrected for their size, and set against HSE06's band edges", "program": "VASP 6.6.1, with our DFT code for the band edges and the permittivity, and pydefect 0.10.1 for the correction", "known_error": "Where two crystals' limits differed by 0.75 eV or more, the one with the lower value had reached the higher measured carrier density in 26 of 26 p-type pairs, mostly against three oxides, and 36 of 47 n-type ones, and in wide gaps the limits can be too hopeful by 0.7 eV or more."}, "notes": ["A limit is the Fermi level at which the first of these native defects costs nothing, and says nothing of whether a dopant dissolves or is shallow.", "The remaining notes are on the crystal's structure and ground state.", "In an intermetallic compound, boride, carbide or silicide of a transition metal, the gap in r²SCAN can be too wide as well as too narrow."], "caution": "Some of these results are doubtful; see the notes after them.", "values": {"host_band_gap_eV": 1.62, "p_type_limit_above_valence_band_eV": 0.3, "n_type_limit_below_conduction_band_eV": 1.09, "growth_for_these_limits": "the only one that competing phases leave"}, "structure": {"cell": {"a": 6.215}, "sites": [["Mg", "4a", 0, 0, 0], ["Ti", "4c", 0.25, 0.25, 0.25], ["Ir", "4b", 0.5, 0.5, 0.5], ["Al", "4d", 0.75, 0.75, 0.75]], "relaxed_in": "r²SCAN", "starting_structure": "a calculated one from the Open Quantum Materials Database"}, "ground_state": {"method": "r²SCAN", "program": "our DFT code", "energy_above_hull_meV_per_atom": 7, "magnetic_order": "none"}, "notes_on_the_results": {"notes": ["The limits are from vacancies of Mg, Ti, Ir and Al; interstitial Mg, Ti, Ir and Al; the antisites Mg on Ti, Mg on Ir, Mg on Al, Ti on Mg, Ti on Ir, Ti on Al, Ir on Mg, Ir on Ti, Ir on Al, Al on Mg, Al on Ti and Al on Ir. Net charges are in brackets, with any spin. The elements' usual charges are no guide here, so each is taken with its electrons paired at growing charges of both signs, up to one that is too great for it, and beyond 4 only as far as its ions' full charges lead. One that involves only Mg keeps its usual charge, though. Unpaired electrons are tried where one of those states has a level for them. A listed state needn't be the defect's stable one anywhere in the gap, and at a high charge may include carriers that the host traps beside it. A defect that rebuilds its bonds in a way that wasn't calculated may cost less, which would make a limit too hopeful. The supercell has 52 atoms, and its images lie 9.8 Å apart. There, at one mean-value k-point, away from Γ, VASP relaxed 243 defect structures with PBEsol, and then, with r²SCAN, each defect's best at each charge that it held. A relaxation stops, often at its first step in the second functional, once it is predicted to gain under 4 meV more in the first or 8 meV in the second, and that gain is counted. One that runs out of steps may have up to 50 meV left. The size correction (after Kumagai and Oba) uses a static permittivity of 36.", "Aligned by the mean electrostatic potential, HSE06's valence-band top lies 0.18 eV below r²SCAN's, and its conduction-band bottom 0.32 eV above r²SCAN's, whose gap is 1.12 eV with the supercell's settings. These values leave out spin–orbit coupling, which narrows the ground state's gap by 0.07 eV. The chemical potentials are bounded by the crystal's competing phases, calculated in our DFT code with r²SCAN at 0 K. Any lower form of its own formula is ignored. These energies put the crystal 7 meV per atom above its competing phases of other formulas, which is within the functional's error, so it is taken as level with them, which narrows the chemical potentials' range or fixes them.", "p-type limit: 0.30 eV, counted from the valence-band top into the gap. With the Fermi level there, Ir on Mg (+) costs nothing. This is with chemical potentials, counted from the elements at 0 K, of −0.04 eV for Mg, −0.73 eV for Ti, −1.41 eV for Ir and −0.76 eV for Al, in equilibrium with solid Mg₄₄Ir₇ from the Materials Project, solid Mg₂IrAl from Alexandria, solid Ti₁₃Ir₈Al₉ (structure by analogy) and solid Ir₂TiAl from OQMD. The limit depends on how stable solid Mg₂IrAl, solid Ti₁₃Ir₈Al₉ and solid Ir₂TiAl really are, for which only a predicted structure was used.", "In that growth, with the Fermi level at the valence-band top, the formation energies, in the order in which the donors would pin it, are −0.30 eV for Ir on Mg (+), 0.12 eV for Al on Mg (+), 0.51 eV for Ti on Mg (2+), 1.74 eV for Al on Ir (4+), 0.44 eV for Ti on Mg (+, spin 1/2), 0.61 eV for Ti on Al (+), 2.15 eV for Al on Ir (3+, spin 1/2), 2.17 eV for Mg on Ir (3+), 3.73 eV for Ir on Al (5+, spin 1/2), 2.48 eV for Ir on Ti (3+, spin 1), 3.37 eV for Ir on Al (4+, spin 1), 3.13 eV for Ir on Al (3+, spin 1/2), 4.38 eV for the Ir vacancy (4+, spin 3/2), 2.64 eV for Al on Ir (2+, spin 1), 2.64 eV for Ir on Ti (2+, spin 1/2), 4.03 eV for the Ir vacancy (3+, spin 1), 2.73 eV for Mg on Ir (2+, spin 1/2), 2.95 eV for Ir on Al (2+), 6.43 eV for interstitial Ti (4+), 5.60 eV for interstitial Al (3+), 3.78 eV for the Ir vacancy (2+, spin 1/2), 6.25 eV for interstitial Ir (3+), 6.47 eV for interstitial Ti (3+, spin 1/2), 2.93 eV for Ir on Ti (+), 5.99 eV for interstitial Al (2+, spin 1/2), 6.05 eV for interstitial Mg (2+), 6.07 eV for interstitial Ir (2+, spin 1/2), 3.07 eV for Ir on Al (+, spin 1/2), 3.17 eV for Al on Ir (+, spin 3/2), 3.37 eV for Mg on Ir (+, spin 1), 7.12 eV for interstitial Ti (2+, spin 1), 3.66 eV for the Ir vacancy (+), 5.00 eV for Ti on Ir (+), 6.01 eV for interstitial Ir (+), 6.63 eV for interstitial Al (+), 6.76 eV for interstitial Mg (+, spin 1/2) and 6.98 eV for interstitial Ti (+, spin 1/2). Where a defect costs more at a greater charge, by these energies it never takes that charge with the Fermi level in the gap. Ir on Mg (+) has 4 Al at 2.64 Å, 4 Ti at 2.65 Å and 6 Ir at 3.08 to 3.12 Å, where Mg had 4 Ti at 2.69 Å, 4 Al at 2.69 Å and 6 Ir at 3.11 Å.", "n-type limit: 1.09 eV, counted from the conduction-band bottom into the gap. With the Fermi level there, the Mg vacancy (2−) costs nothing. This is in the same growth. The limit depends on how stable solid Mg₂IrAl, solid Ti₁₃Ir₈Al₉ and solid Ir₂TiAl really are, for which only a predicted structure was used.", "In that growth, with the Fermi level at the conduction-band bottom, the formation energies, in the order in which the acceptors would pin it, are −2.18 eV for the Mg vacancy (2−), −4.05 eV for the Ti vacancy (4−), −1.43 eV for Mg on Ti (2−), −0.69 eV for Mg on Al (−), −2.01 eV for the Al vacancy (3−), −2.05 eV for the Al vacancy (4−, spin 1/2), −0.44 eV for Ti on Mg (−, spin 3/2), −1.14 eV for Ir on Al (4−), −0.69 eV for Ir on Mg (4−, spin 1/2), −0.25 eV for Ti on Mg (2−, spin 1), −0.25 eV for Ir on Al (3−, spin 1/2), 0.00 eV for Al on Ti (−), 0.16 eV for Ir on Ti (4−, spin 1/2), 0.42 eV for Ti on Al (4−, spin 3/2), 0.33 eV for Ir on Mg (3−), 0.40 eV for Ti on Al (3−, spin 2), 0.85 eV for Ti on Ir (4−, spin 1/2), 0.65 eV for Ti on Mg (3−, spin 1/2), 0.74 eV for Ir on Ti (3−, spin 1), 0.62 eV for Ti on Al (2−, spin 3/2), 1.00 eV for Ti on Ir (3−, spin 1), 1.34 eV for Ti on Mg (4−), 0.69 eV for Ir on Mg (2−, spin 3/2), 0.74 eV for Ir on Al (2−, spin 1), 1.28 eV for Al on Mg (3−), 2.23 eV for Al on Ir (4−, spin 1), 2.38 eV for Mg on Ir (4−, spin 1/2), 1.27 eV for Al on Mg (2−, spin 1/2), 1.40 eV for Ti on Ir (2−, spin 3/2), 1.47 eV for Ir on Ti (2−, spin 1/2), 2.31 eV for Al on Ir (3−, spin 3/2), 2.39 eV for the Ir vacancy (3−), 2.54 eV for Mg on Ir (3−, spin 1), 0.97 eV for Ir on Mg (−, spin 1), 1.08 eV for Ti on Al (−, spin 1), 4.76 eV for interstitial Ir (4−, spin 1/2), 2.67 eV for Al on Ir (2−, spin 1), 2.85 eV for Mg on Ir (2−, spin 1/2), 2.96 eV for the Ir vacancy (2−, spin 1/2), 6.09 eV for interstitial Al (4−, spin 1/2), 1.53 eV for Al on Mg (−), 5.16 eV for interstitial Ir (3−, spin 1), 7.36 eV for interstitial Ti (4−), 1.89 eV for Ir on Al (−, spin 3/2), 6.55 eV for interstitial Al (3−, spin 1), 7.04 eV for interstitial Ti (3−, spin 1/2), 2.39 eV for Ir on Ti (−), 5.20 eV for interstitial Ir (2−, spin 1/2), 3.19 eV for Al on Ir (−, spin 1/2), 3.39 eV for Mg on Ir (−), 6.86 eV for interstitial Al (2−, spin 1/2), 6.90 eV for interstitial Ti (2−), 3.47 eV for Ti on Ir (−), 3.59 eV for the Ir vacancy (−, spin 1), 5.62 eV for interstitial Ir (−), 6.87 eV for interstitial Ti (−, spin 1/2) and 6.91 eV for interstitial Al (−, spin 1). Where a defect costs more at a greater charge, by these energies it never takes that charge with the Fermi level in the gap. Around the Mg vacancy (2−), its 4 nearest Ti (at first 2.69 Å away) move about 0.2 Å inwards, its 4 nearest Al (at first 2.69 Å away) move about 0.15 Å inwards, and its 6 nearest Ir (at first 3.11 Å away) move about 0.05 Å outwards.", "The Ti vacancy (2+), the Ti vacancy (+), the Al vacancy (+), Mg on Ti (2+), Mg on Ti (+), Mg on Al (+), Ti on Mg (4+), Ti on Mg (3+), Ti on Ir (3+), Ti on Ir (2+), Ti on Al (3+), Ti on Al (2+), Ir on Mg (3+), Ir on Mg (2+), Ir on Ti (4+), Al on Mg (3+), Al on Mg (2+), Al on Ti (+), the Ti vacancy (2−), the Al vacancy (−) and Mg on Ti (−) are left out, since each doesn't hold that charge here, and takes electrons from the valence band or from distant atoms. Mg on Ti (4−), Mg on Ti (3−), Mg on Al (3−), Mg on Al (2−), Al on Ti (3−) and Al on Ti (2−) are left out, since each doesn't hold that charge here, and gives electrons to the conduction band or to distant atoms. Whether a defect holds a charge was tested only in PBEsol or r²SCAN, so a state that is left out might be held with the Fermi level between r²SCAN's band edge and HSE06's. A hole or an electron in a wide orbital that is made of a band's own states is taken to move with that band's edge from r²SCAN to HSE06. The formation energies above include that change, which is 0.36 eV for the Ir vacancy (3+, spin 1), 0.18 eV for the Ir vacancy (2+, spin 1/2), 0.55 eV for the Ir vacancy (4+, spin 3/2), 0.36 eV for interstitial Ti (2+, spin 1), 0.18 eV for interstitial Ti (+, spin 1/2), 0.36 eV for interstitial Ir (3+), 0.18 eV for interstitial Ir (2+, spin 1/2), 0.73 eV for Ti on Mg (2+), 0.36 eV for Ti on Mg (+, spin 1/2), 0.73 eV for Ti on Ir (+), 0.36 eV for Ir on Ti (3+, spin 1), 0.18 eV for Ir on Ti (2+, spin 1/2), 0.36 eV for Ir on Al (4+, spin 1), 0.18 eV for Ir on Al (3+, spin 1/2), 0.55 eV for Ir on Al (5+, spin 1/2), 0.65 eV for interstitial Ti (2−), 1.30 eV for interstitial Ti (4−), 0.32 eV for interstitial Ti (−, spin 1/2), 0.97 eV for interstitial Ti (3−, spin 1/2), 0.32 eV for interstitial Ir (3−, spin 1), 0.32 eV for interstitial Ir (4−, spin 1/2), 0.32 eV for interstitial Al (3−, spin 1), 0.32 eV for interstitial Al (2−, spin 1/2), 0.32 eV for interstitial Al (4−, spin 1/2), 0.32 eV for Ti on Mg (2−, spin 1), 1.95 eV for Ti on Mg (4−), 1.30 eV for Ti on Mg (3−, spin 1/2), 0.65 eV for Ir on Mg (−, spin 1), 0.65 eV for Ir on Mg (3−), 0.65 eV for Ir on Mg (2−, spin 3/2), 0.65 eV for Al on Mg (−), 0.65 eV for Al on Mg (3−) and 0.65 eV for Al on Mg (2−, spin 1/2)."]}, "run_times": {"this_property": ["Our DFT code, r²SCAN single point (4 atoms, 6×6×6 k-mesh): 4 s on 4 vCPUs (Intel Xeon).", "Our DFT code, HSE06 single point with band energies (4 atoms, 6×6×6 k-mesh, bands at 2 k-points): 13 s on 16 vCPUs (Intel Xeon).", "Our DFT code, r²SCAN single point with band energies (4 atoms, 7×7×7 k-mesh, bands at 4 k-points): 5 s on 4 vCPUs (Intel Xeon).", "Our DFT code, r²SCAN DFPT Γ-point phonons, permittivity and Born charges with their ground state (4 atoms, 7×7×7 k-mesh, further k-points of its own for the field's response): 17 s on 4 vCPUs (Intel Xeon).", "pydefect, finite-size charge corrections, 390 runs: 2 to 4 s each on 4 vCPUs, summing to 14 min.", "Its runs, timed or not, include those on the perfect crystal, and any on an element, but not those behind its hull of competing phases."]}}